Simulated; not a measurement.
{"formula": "CsGdBeTe3", "space_group": "Cmcm", "property": "band gap", "method": {"name": "HSE06, without phonons or spin–orbit coupling, but for the values that name the coupling", "program": "dft", "known_error": "In our tests on 150 semiconductors to which it gave 1 to 4 eV, HSE06 missed the measured gap by 0.3 eV on average, and was up to about 1 eV too narrow in ionic ones."}, "notes": ["Whether the gap is direct is judged in the zone of the magnetic cell, which is twice as large as the crystal's primitive cell and folds its bands.", "That is with the moments along c, and is only an estimate, since a magnet's band edges may be other states in the two methods.", "The remaining notes are on the crystal's structure and ground state.", "r²SCAN+rVV10 can choose the wrong magnetic order, or give one to a crystal that really has none."], "caution": "The crystal's structure or ground state is in some doubt; see the notes after the results.", "structure": {"cell": {"a": 4.31, "b": 16.76, "c": 11.647}, "sites": [["Cs", "4c", 0, 0.2619, 0.25], ["Gd", "4a", 0, 0, 0], ["Be", "4c", 0, 0.5412, 0.25], ["Te", "4c", 0, 0.9488, 0.25], ["Te", "8f", 0, 0.3787, 0.5723]], "relaxed_in": "r²SCAN+rVV10", "starting_structure": "a calculated one, made by putting other elements into a structure from the Materials Project or the Crystallography Open Database and relaxing it with the learned potential PET-OMat"}, "values": {"band_gap_eV": 1.97, "gap_type": "indirect", "least_direct_gap_eV": 2.09, "band_gap_with_spin_orbit_eV": 1.78}, "ground_state": {"method": "r²SCAN+rVV10", "program": "dft", "energy_above_hull_meV_per_atom": 29, "band_gap_eV": 1.67, "band_gap_with_spin_orbit_eV": 1.48, "magnetic_order": "antiferromagnetic"}, "notes_on_the_results": {"notes": ["The gap with spin–orbit coupling is HSE06's, less the 0.19 eV that the coupling takes from the gap in r²SCAN+rVV10 on this structure.", "The remaining notes are on the crystal's structure and ground state.", "The ground state's band edges weren't searched for again with spin–orbit coupling, so its gap with that may be too wide."]}, "run_times": {"this_property": ["HSE06 single point with band energies (24 atoms, 8 k-points, bands at 5 k-points, spin-polarised): 77 s on 32 vCPUs (Intel Xeon).", "PBEsol+U single point (24 atoms, 4 k-points, spin-polarised): 19 s on 4 vCPUs (Intel Xeon).", "HSE06 single point (24 atoms, 8 k-points, spin-polarised): 51 s on 32 vCPUs (Intel Xeon).", "Together these used 70 vCPU-minutes."]}}